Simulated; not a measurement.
{"material": "Mg₀.₀₆₂₅Zn₀.₉₃₇₅O/Mg₀.₃₇₅Zn₀.₆₂₅O on ZnO(0001)", "family": "junctions of wurtzite nitrides and oxides", "design": {"substrate": "ZnO", "face": "0001", "first": "Mg0.0625Zn0.9375O", "second": "Mg0.375Zn0.625O"}, "junction": "Mg₀.₀₆₂₅Zn₀.₉₃₇₅O/Mg₀.₃₇₅Zn₀.₆₂₅O on ZnO(0001)", "substrate": "ZnO", "face": "0001", "method": "VASP. Each layer is strained to the substrate's lattice and relaxed in r²SCAN+rVV10. Its band edges are HSE06's, plus the shift that spin–orbit coupling gives the valence edge in r²SCAN. A superlattice of the two, relaxed in r²SCAN, lines them up. An alloy's conduction edge is the centre of its lowest unfolded valley.", "check_against_measurements": {"summary": "Against ten measured wurtzite junctions, all with GaN or ZnO as one side, changes in the barrier for holes were worse than predicting none. That comes from ScAlN on GaN, which missed a second-hand value (Jin et al., 2020, as quoted by Lonergan et al., 2026) by 0.79 eV. Our DFT code gives the same barrier within 0.01, and the cause is unchecked. Scandium was left out of these rules after that was seen. The other nine missed by 0.07 on average, where their measured barriers average only 0.11 and none is over 0.25, so they miss the bar too. Of four barriers for electrons, two came out at about half the measured value, and one at over twice it. Larger barriers are unchecked, and the gaps weren't scored.", "properties": {"barrier for electrons": {"bar": "missed, with only four measured junctions against the six needed, which were 0.18 eV off on barriers that average 0.33", "least_change_taken_as_resolved": "0.35 eV"}, "barrier for holes": {"bar": "missed, with an error in a change of 0.25 eV, or 0.09 without one junction with scandium, where predicting no change has 0.17 and the bar is half of that", "least_change_taken_as_resolved": "0.35 eV"}}, "failed": {"barrier for holes, counting one junction with scandium, which was then left out of the family": "an error in a change of 0.25 eV, against a bar of 0.09 and 0.17 for predicting no change"}}, "limits": "The atoms are at rest and the interfaces abrupt. Each layer is taken as coherent and uniform, whether or not it could be grown so. This method's gaps are mostly too small, by up to about 0.3 eV in cubic III–V compounds, 0.5 in cubic II–VI ones and 0.9 in ZnO, so it can close a narrow gap that is really open. On this polar face the layers' polarisation gives them fields. The barriers are the steps at the interfaces, without those. An alloy's small cell can split its top valence bands without any strain, which lifts its valence edge. The small cell also mixes the valleys, so the conduction edge can lie 0.3 eV above the cell's lowest level, and is then uncertain by about 0.1. The line-up is the mean over two cuts of the alloy's cell, of which the first is shown.", "definition": "A barrier is the step in energy that a carrier meets in passing from the first layer into the second, as the mean of the superlattice's two interfaces. For electrons it is the second layer's conduction edge less the first's, and for holes the first layer's valence edge less the second's.", "barriers_eV": {"HSE06": {"electrons": 0.427, "holes": 0.295}, "HSE06 with spin–orbit coupling": {"electrons": 0.427, "holes": 0.308}}, "alignment_as_calculated": "of type I, with both carriers in the first layer, though its smaller barrier is near enough to zero for the method's error to change the type", "fields_along_0001_in_the_superlattices_layers_MV_per_cm": [-1.0, 1.4], "first_layer": {"material": "Mg0.0625Zn0.9375O", "cell": "one special quasirandom structure of 32 atoms", "unstrained_a_by_Vegards_law_A": 3.229, "mean_strain_in_plane_percent": -0.03, "strain_along_growth_axis_percent": -0.1, "mean_tensile_stress_in_plane_GPa": -0.2, "mean_bond_lengths_A": {"Mg–O": 1.957, "Zn–O": 1.97}, "band_gap_eV": {"HSE06": 2.628, "HSE06 with spin–orbit coupling": 2.606}, "HSE06_valleys_above_conduction_edge_eV": {"Γ": [0.0], "U": [4.74, 4.74, 4.74], "M": [5.28, 5.28, 5.28], "K": [6.69]}, "r2SCAN_splitting_of_top_two_valence_bands_by_strain_and_the_cells_low_symmetry_eV": 0.035, "structure_before_relaxing": {"cell_A": [[6.456, 0.0, 0.0], [-3.228, 5.591, 0.0], [0.0, 0.0, 10.428]], "symbols": ["Mg", "O", "Zn", "O", "Zn", "O", "Zn", "O", "Zn", "O", "Zn", "O", "Zn", "O", "Zn", "O", "Zn", "O", "Zn", "O", "Zn", "O", "Zn", "O", "Zn", "O", "Zn", "O", "Zn", "O", "Zn", "O"], "positions_A": [[0.0, 1.864, 1.303], [0.0, 1.864, 3.259], [1.614, 0.932, 3.91], [1.614, 0.932, 0.652], [0.0, 1.864, 6.517], [0.0, 1.864, 8.473], [1.614, 0.932, 9.124], [1.614, 0.932, 5.866], [-1.614, 4.659, 1.303], [-1.614, 4.659, 3.259], [0.0, 3.727, 3.91], [0.0, 3.727, 0.652], [-1.614, 4.659, 6.517], [-1.614, 4.659, 8.473], [0.0, 3.727, 9.124], [0.0, 3.727, 5.866], [3.228, 1.864, 1.303], [3.228, 1.864, 3.259], [4.842, 0.932, 3.91], [4.842, 0.932, 0.652], [3.228, 1.864, 6.517], [3.228, 1.864, 8.473], [4.842, 0.932, 9.124], [4.842, 0.932, 5.866], [1.614, 4.659, 1.303], [1.614, 4.659, 3.259], [3.228, 3.727, 3.91], [3.228, 3.727, 0.652], [1.614, 4.659, 6.517], [1.614, 4.659, 8.473], [3.228, 3.727, 9.124], [3.228, 3.727, 5.866]]}, "structure_after_relaxing": {"cell_A": [[6.456, 0.0, 0.0], [-3.228, 5.591, 0.0], [0.0, 0.0, 10.415]], "symbols": ["Mg", "O", "Zn", "O", "Zn", "O", "Zn", "O", "Zn", "O", "Zn", "O", "Zn", "O", "Zn", "O", "Zn", "O", "Zn", "O", "Zn", "O", "Zn", "O", "Zn", "O", "Zn", "O", "Zn", "O", "Zn", "O"], "positions_A": [[0.0, 1.864, 1.277], [-0.0, 1.864, 3.242], [1.607, 0.936, 3.897], [1.607, 0.936, 0.664], [0.0, 1.864, 6.509], [0.0, 1.864, 8.486], [1.621, 0.928, 9.105], [1.612, 0.933, 5.872], [-1.605, 4.664, 1.288], [-1.612, 4.66, 3.267], [-0.0, 3.719, 3.897], [0.0, 3.719, 0.664], [-1.615, 4.659, 6.496], [-1.615, 4.658, 8.472], [-0.0, 3.735, 9.105], [0.0, 3.725, 5.872], [3.228, 1.854, 1.288], [3.228, 1.861, 3.267], [4.849, 0.936, 3.897], [4.849, 0.936, 0.664], [3.228, 1.865, 6.496], [3.228, 1.865, 8.472], [4.835, 0.928, 9.105], [4.844, 0.933, 5.872], [1.605, 4.664, 1.288], [1.612, 4.66, 3.267], [3.228, 3.727, 3.89], [3.228, 3.727, 0.668], [1.615, 4.659, 6.497], [1.615, 4.658, 8.472], [3.228, 3.727, 9.107], [3.228, 3.727, 5.867]]}}, "second_layer": {"material": "Mg0.375Zn0.625O", "cell": "one special quasirandom structure of 32 atoms", "unstrained_a_by_Vegards_law_A": 3.231, "mean_strain_in_plane_percent": -0.09, "strain_along_growth_axis_percent": -0.45, "mean_tensile_stress_in_plane_GPa": -1.0, "mean_bond_lengths_A": {"Mg–O": 1.957, "Zn–O": 1.972}, "band_gap_eV": {"HSE06": 3.35, "HSE06 with spin–orbit coupling": 3.341}, "HSE06_valleys_above_conduction_edge_eV": {"Γ": [0.0], "U": [4.44, 4.43, 4.43], "M": [5.12, 5.12, 5.11], "K": [5.94]}, "r2SCAN_splitting_of_top_two_valence_bands_by_strain_and_the_cells_low_symmetry_eV": 0.037, "structure_before_relaxing": {"cell_A": [[6.456, 0.0, 0.0], [-3.228, 5.591, 0.0], [0.0, 0.0, 10.422]], "symbols": ["Mg", "O", "Zn", "O", "Zn", "O", "Mg", "O", "Zn", "O", "Mg", "O", "Zn", "O", "Zn", "O", "Zn", "O", "Zn", "O", "Zn", "O", "Mg", "O", "Zn", "O", "Zn", "O", "Mg", "O", "Mg", "O"], "positions_A": [[0.0, 1.864, 1.303], [0.0, 1.864, 3.257], [1.614, 0.932, 3.908], [1.614, 0.932, 0.651], [0.0, 1.864, 6.514], [0.0, 1.864, 8.468], [1.614, 0.932, 9.119], [1.614, 0.932, 5.862], [-1.614, 4.659, 1.303], [-1.614, 4.659, 3.257], [0.0, 3.727, 3.908], [0.0, 3.727, 0.651], [-1.614, 4.659, 6.514], [-1.614, 4.659, 8.468], [0.0, 3.727, 9.119], [0.0, 3.727, 5.862], [3.228, 1.864, 1.303], [3.228, 1.864, 3.257], [4.842, 0.932, 3.908], [4.842, 0.932, 0.651], [3.228, 1.864, 6.514], [3.228, 1.864, 8.468], [4.842, 0.932, 9.119], [4.842, 0.932, 5.862], [1.614, 4.659, 1.303], [1.614, 4.659, 3.257], [3.228, 3.727, 3.908], [3.228, 3.727, 0.651], [1.614, 4.659, 6.514], [1.614, 4.659, 8.468], [3.228, 3.727, 9.119], [3.228, 3.727, 5.862]]}, "structure_after_relaxing": {"cell_A": [[6.456, 0.0, 0.0], [-3.228, 5.591, 0.0], [0.0, 0.0, 10.369]], "symbols": ["Mg", "O", "Zn", "O", "Zn", "O", "Mg", "O", "Zn", "O", "Mg", "O", "Zn", "O", "Zn", "O", "Zn", "O", "Zn", "O", "Zn", "O", "Mg", "O", "Zn", "O", "Zn", "O", "Mg", "O", "Mg", "O"], "positions_A": [[-0.0, 1.859, 1.273], [-0.001, 1.875, 3.236], [1.592, 0.927, 3.885], [1.6, 0.936, 0.635], [-0.007, 1.887, 6.487], [-0.001, 1.86, 8.468], [1.623, 0.932, 9.034], [1.607, 0.928, 5.867], [-1.624, 4.67, 1.278], [-1.612, 4.655, 3.258], [-0.004, 3.725, 3.863], [0.001, 3.725, 0.681], [-1.602, 4.637, 6.473], [-1.619, 4.659, 8.451], [0.014, 3.743, 9.061], [0.013, 3.732, 5.825], [3.223, 1.845, 1.281], [3.222, 1.852, 3.261], [4.857, 0.939, 3.881], [4.85, 0.937, 0.642], [3.234, 1.864, 6.471], [3.229, 1.864, 8.451], [4.833, 0.931, 9.043], [4.849, 0.925, 5.863], [1.619, 4.674, 1.29], [1.608, 4.658, 3.273], [3.232, 3.724, 3.872], [3.222, 3.72, 0.648], [1.612, 4.656, 6.459], [1.63, 4.667, 8.423], [3.227, 3.722, 9.046], [3.223, 3.728, 5.857]]}}, "superlattice_before_relaxing": {"cell_A": [[6.456, 0.0, 0.0], [-3.228, 5.591, 0.0], [0.0, 0.0, 31.177]], "symbols": ["Mg", "O", "Zn", "O", "Zn", "O", "Zn", "O", "Zn", "O", "Zn", "O", "Zn", "O", "Zn", "O", "Zn", "O", "Zn", "O", "Zn", "O", "Zn", "O", "Zn", "O", "Zn", "O", "Zn", "O", "Zn", "O", "Mg", "O", "Zn", "O", "Zn", "O", "Zn", "O", "Zn", "O", "Zn", "O", "Zn", "O", "Zn", "O", "Mg", "O", "Zn", "O", "Zn", "O", "Mg", "O", "Zn", "O", "Mg", "O", "Zn", "O", "Zn", "O", "Zn", "O", "Zn", "O", "Zn", "O", "Mg", "O", "Zn", "O", "Zn", "O", "Mg", "O", "Mg", "O", "Mg", "O", "Zn", "O", "Zn", "O", "Mg", "O", "Zn", "O", "Zn", "O", "Zn", "O", "Zn", "O"], "positions_A": [[0.0, 1.864, 1.277], [-0.0, 1.864, 3.242], [1.607, 0.936, 3.897], [1.607, 0.936, 0.664], [0.0, 1.864, 6.509], [0.0, 1.864, 8.486], [1.621, 0.928, 9.105], [1.612, 0.933, 5.872], [-1.605, 4.664, 1.288], [-1.612, 4.66, 3.267], [0.0, 3.719, 3.897], [0.0, 3.719, 0.664], [-1.615, 4.659, 6.496], [-1.615, 4.658, 8.472], [-0.0, 3.735, 9.105], [0.0, 3.725, 5.872], [3.228, 1.854, 1.288], [3.228, 1.861, 3.267], [4.849, 0.936, 3.897], [4.849, 0.936, 0.664], [3.228, 1.865, 6.496], [3.228, 1.865, 8.472], [4.835, 0.928, 9.105], [4.844, 0.933, 5.872], [1.605, 4.664, 1.288], [1.612, 4.66, 3.267], [3.228, 3.727, 3.89], [3.228, 3.727, 0.668], [1.615, 4.659, 6.497], [1.615, 4.658, 8.472], [3.228, 3.727, 9.107], [3.228, 3.727, 5.867], [0.0, 1.864, 11.693], [-0.0, 1.864, 13.658], [1.607, 0.936, 14.312], [1.607, 0.936, 11.079], [-1.605, 4.664, 11.704], [-1.612, 4.66, 13.682], [0.0, 3.719, 14.312], [0.0, 3.719, 11.079], [3.228, 1.854, 11.704], [3.228, 1.861, 13.682], [4.849, 0.936, 14.312], [4.849, 0.936, 11.079], [1.605, 4.664, 11.703], [1.612, 4.66, 13.682], [3.228, 3.727, 14.306], [3.228, 3.727, 11.083], [-0.0, 1.859, 16.896], [-0.001, 1.875, 18.859], [1.592, 0.927, 19.508], [1.6, 0.936, 16.258], [-0.007, 1.887, 22.11], [-0.001, 1.86, 24.091], [1.623, 0.932, 24.657], [1.607, 0.928, 21.49], [-1.624, 4.67, 16.901], [-1.612, 4.655, 18.881], [-0.004, 3.725, 19.486], [0.001, 3.725, 16.304], [-1.602, 4.637, 22.096], [-1.619, 4.659, 24.074], [0.014, 3.743, 24.684], [0.013, 3.732, 21.448], [3.223, 1.845, 16.904], [3.222, 1.852, 18.884], [4.857, 0.939, 19.504], [4.85, 0.937, 16.265], [3.234, 1.864, 22.094], [3.229, 1.864, 24.074], [4.833, 0.931, 24.666], [4.849, 0.925, 21.486], [1.619, 4.674, 16.913], [1.608, 4.658, 18.896], [3.232, 3.724, 19.495], [3.222, 3.72, 16.271], [1.612, 4.656, 22.082], [1.63, 4.667, 24.046], [3.227, 3.722, 24.669], [3.223, 3.728, 21.48], [-0.0, 1.859, 27.265], [-0.001, 1.875, 29.228], [1.592, 0.927, 29.877], [1.6, 0.936, 26.627], [-1.624, 4.67, 27.27], [-1.612, 4.655, 29.25], [-0.004, 3.725, 29.855], [0.001, 3.725, 26.673], [3.223, 1.845, 27.273], [3.222, 1.852, 29.253], [4.857, 0.939, 29.873], [4.85, 0.937, 26.634], [1.619, 4.674, 27.282], [1.608, 4.658, 29.265], [3.232, 3.724, 29.864], [3.222, 3.72, 26.64]]}, "superlattice_after_relaxing": {"cell_A": [[6.456, 0.0, 0.0], [-3.228, 5.591, 0.0], [0.0, 0.0, 31.177]], "symbols": ["Mg", "O", "Zn", "O", "Zn", "O", "Zn", "O", "Zn", "O", "Zn", "O", "Zn", "O", "Zn", "O", "Zn", "O", "Zn", "O", "Zn", "O", "Zn", "O", "Zn", "O", "Zn", "O", "Zn", "O", "Zn", "O", "Mg", "O", "Zn", "O", "Zn", "O", "Zn", "O", "Zn", "O", "Zn", "O", "Zn", "O", "Zn", "O", "Mg", "O", "Zn", "O", "Zn", "O", "Mg", "O", "Zn", "O", "Mg", "O", "Zn", "O", "Zn", "O", "Zn", "O", "Zn", "O", "Zn", "O", "Mg", "O", "Zn", "O", "Zn", "O", "Mg", "O", "Mg", "O", "Mg", "O", "Zn", "O", "Zn", "O", "Mg", "O", "Zn", "O", "Zn", "O", "Zn", "O", "Zn", "O"], "positions_A": [[0.001, 1.871, 1.281], [-0.002, 1.863, 3.238], [1.606, 0.934, 3.886], [1.601, 0.941, 0.66], [-0.004, 1.86, 6.508], [-0.005, 1.858, 8.489], [1.615, 0.922, 9.109], [1.607, 0.93, 5.865], [-1.598, 4.661, 1.274], [-1.612, 4.659, 3.255], [-0.001, 3.719, 3.887], [0.001, 3.712, 0.635], [-1.619, 4.655, 6.488], [-1.62, 4.653, 8.47], [-0.005, 3.73, 9.109], [-0.004, 3.72, 5.866], [3.229, 1.857, 1.273], [3.226, 1.86, 3.254], [4.846, 0.933, 3.885], [4.857, 0.942, 0.661], [3.224, 1.861, 6.488], [3.223, 1.859, 8.47], [4.83, 0.922, 9.109], [4.842, 0.93, 5.864], [1.599, 4.662, 1.273], [1.609, 4.659, 3.254], [3.226, 3.726, 3.875], [3.229, 3.731, 0.658], [1.612, 4.655, 6.488], [1.61, 4.653, 8.47], [3.223, 3.722, 9.108], [3.224, 3.724, 5.856], [-0.006, 1.858, 11.711], [-0.008, 1.859, 13.678], [1.607, 0.926, 14.321], [1.596, 0.931, 11.089], [-1.611, 4.657, 11.709], [-1.619, 4.651, 13.691], [-0.006, 3.72, 14.328], [-0.006, 3.708, 11.088], [3.222, 1.847, 11.705], [3.222, 1.855, 13.686], [4.835, 0.925, 14.323], [4.848, 0.932, 11.088], [1.599, 4.657, 11.708], [1.605, 4.652, 13.69], [3.22, 3.718, 14.317], [3.222, 3.722, 11.087], [-0.006, 1.851, 16.909], [-0.003, 1.877, 18.866], [1.592, 0.928, 19.517], [1.597, 0.931, 16.294], [-0.003, 1.887, 22.115], [0.009, 1.857, 24.09], [1.635, 0.935, 24.657], [1.613, 0.932, 21.494], [-1.621, 4.66, 16.912], [-1.61, 4.654, 18.89], [-0.01, 3.722, 19.498], [-0.006, 3.707, 16.31], [-1.597, 4.641, 22.103], [-1.612, 4.664, 24.076], [0.025, 3.744, 24.68], [0.019, 3.735, 21.453], [3.221, 1.844, 16.917], [3.223, 1.855, 18.894], [4.857, 0.937, 19.515], [4.846, 0.93, 16.297], [3.242, 1.868, 22.102], [3.238, 1.867, 24.076], [4.84, 0.934, 24.663], [4.853, 0.922, 21.493], [1.605, 4.66, 16.922], [1.599, 4.653, 18.904], [3.229, 3.728, 19.508], [3.219, 3.717, 16.296], [1.613, 4.655, 22.089], [1.642, 4.672, 24.044], [3.235, 3.723, 24.665], [3.224, 3.734, 21.487], [0.007, 1.866, 27.267], [0.004, 1.899, 29.226], [1.604, 0.942, 29.86], [1.605, 0.949, 26.618], [-1.613, 4.68, 27.259], [-1.602, 4.669, 29.237], [0.004, 3.751, 29.851], [0.009, 3.726, 26.664], [3.232, 1.858, 27.259], [3.23, 1.872, 29.234], [4.858, 0.946, 29.86], [4.863, 0.95, 26.622], [1.627, 4.684, 27.265], [1.611, 4.671, 29.24], [3.232, 3.744, 29.853], [3.233, 3.732, 26.624]]}, "run_times": ["r²SCAN+rVV10 relaxation of a strained layer in VASP, 2 runs (32 atoms): 1,850 to 1,999 s each on 16 vCPUs (Intel Xeon).", "r²SCAN and HSE06 levels of a strained layer in VASP, 2 runs (32 atoms): 2,542 to 4,131 s each on 16 vCPUs (AMD EPYC).", "r²SCAN levels of a strained layer, without and with spin–orbit coupling, in VASP, 2 runs (32 atoms): 695 to 938 s each on 16 vCPUs (AMD EPYC, Intel Xeon).", "r²SCAN relaxation of the superlattice in VASP, 2 runs (96 atoms): 1,696 to 2,106 s each on 60 vCPUs (AMD EPYC, Intel Xeon)."]}